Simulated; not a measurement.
{"formula": "RaBi2F8", "space_group": "C2/m", "property": "spin–orbit splittings at the band edges", "method": {"name": "r²SCAN with spin–orbit coupling", "program": "dft", "known_error": "In our tests on 11 semiconductors with no atom heavier than tellurium, r²SCAN's split-off energies were typically 5% under the measured ones (in Carrier and Wei, arXiv:cond-mat/0403409), while its gaps are usually too narrow, and its spin splittings have had only one test against measurement (Sakano et al., arXiv:1205.3005)."}, "notes": ["The bands, and so the gap, were made self-consistent with spin–orbit coupling, with no atom moved.", "The crystal has an inversion, which with time reversal keeps every level twofold, so no band's spins are split.", "Coordinates of k are in the reciprocal axes of the conventional cell.", "The remaining notes are on the crystal's structure and ground state.", "Nearly all the compounds of Ra from which the hull is built are copies of like elements' compounds, so a missing competing phase is likelier than usual.", "Without spin–orbit coupling, the gap in r²SCAN of a compound of Pb, Bi or Po can be far wider than the real one, as it is in PbTe and Bi₂Te₃.", "With spin–orbit coupling a gap in r²SCAN is usually too narrow, so it needn't be nearer the real one than the gap without."], "values": {"r²SCAN_gap_without_the_coupling_eV": 4.83, "r²SCAN_gap_with_the_coupling_eV": 4.05, "valence_top_at": "near k = (0.36, 0, −0.51)", "conduction_bottom_at": "zone-boundary point k = (0, 1, 0.5)", "valence_spin_splitting_meV": 0, "valence_spin_splitting_coefficient_α_eV_Å": 0, "conduction_spin_splitting_meV": 0, "conduction_spin_splitting_coefficient_α_eV_Å": 0}, "structure": {"cell": {"a": 7.224, "b": 10.941, "c": 4.418, "beta": 99.84}, "sites": [["Ra", "2a", 0, 0, 0], ["Bi", "4h", 0, 0.3247, 0.5], ["F", "4g", 0, 0.2569, 0], ["F", "4i", 0.3906, 0, 0.2181], ["F", "8j", 0.1862, 0.138, 0.5603]], "relaxed_in": "r²SCAN", "starting_structure": "a guess, made by putting other elements into another crystal's structure, with its cell estimated from like compounds, by learned potentials and a fit to DFT's volumes"}, "ground_state": {"method": "r²SCAN", "program": "dft", "energy_above_hull_meV_per_atom": 0, "magnetic_order": "none"}, "notes_on_the_results": {"notes": ["Without the coupling, neither edge is a threefold level that lies clear of the other bands, so no split-off energy is given."]}, "run_times": {"this_property": ["r²SCAN+SOC single point with band energies (11 atoms, 75 k-points, with a search for the band edges over many further k-points): 2.5 min on 16 vCPUs (AMD EPYC)."]}}